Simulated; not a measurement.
{"property": "XPS core-level shifts at a defect", "host": "bixbyite Y₂O₃", "formula": "Y2O3", "space_group": "Ia-3", "defect": "Ge on a site of Y next to a vacancy of O", "symbol": "Ge_Y–v_O(-3)", "charge": -3, "series": ["Core-level shifts of Ge in bixbyite Y₂O₃", "Core-level shifts of the host's atoms around a guest on a site of Y next to a vacancy of O in bixbyite Y₂O₃"], "method": "Every value is calculated by DFT, and not measured, in the plane-wave PAW program VASP 6.6.1. The cell has 160 sites, on a lattice from r²SCAN in our DFT code, with one mean-value k-point, a cutoff of 410 eV, a finer grid for the density than usual and the PAW files Ge_d_GW, O and Y_sv. The start is the lowest state of this charge in an earlier search of many sites, shapes and spins, in r²SCAN and HSE06. Its relaxation is in the meta-GGA r²SCAN, as a closed shell. That state's bonds, charges and core levels are used to choose at most three atoms, within 5.5 Å of the defect. On that structure, r²SCAN, the screened hybrid HSE06 and the GGA PBEsol give each one's binding energy as the difference of two total energies (ΔSCF), without and with a whole core hole. Its electron leaves the cell, the valence electrons relax, and the atoms and the other core electrons are held. The hole has no spin, and there is no spin–orbit coupling. Such an energy holds a constant of the PAW file, so only its shift is given, from a reference in the same supercell. Our own code aligns each cell with the perfect one by its far atoms' core levels, and takes out the potential of a charged defect's images, as Kumagai and Oba's point charges (Phys. Rev. B 89, 195205) in the crystal's calculated static permittivity. Bader charges are from critic2, with the smooth valence density summed in the whole density's basins, so they can differ from all-electron ones. The warm-ups start from neutral atoms' density, which in a charged cell draws a harmless warning from VASP's mixer (BRMIX).", "definitions": "A positive shift is to a higher binding energy. It's that between two peaks of one sample, with one Fermi level, in the limit of few defects. A defect that moves the Fermi level also moves all the peaks together, which isn't counted. A charged defect's own potential is counted, with no screening by free carriers or by a nearby defect of the other sign. The initial-state part is from the Kohn–Sham core level in the ground state, and the screening part is the rest, which is negative where the electrons screen the hole better than at the reference. The final state is the one that an SCF with a closed shell reached, and there are no satellites, widths or intensities. Few atoms lie beside a dilute defect, so a shift doesn't show that its peak could be seen. A small v is a vacancy.", "lab_check": "This method missed its lab check, whose mark was a mean miss of 25%. On 36 shifts of a host's atom with one or two known bonds changed, r²SCAN's mean miss was 0.63 eV, or 56% of the measured shifts' mean size (59% in HSE06 and 52% in PBEsol). Of the 34 that were measured at 0.3 eV or more, it gave 33 the right sign and 1 almost no shift, but it gave the smaller shift of Si–H in silicon the wrong sign. All are lines of O, C, Si, Ge or As, so no metal's line was checked, and none was measured at a lone defect in a bulk crystal. They are of the same bond at a surface, at an interface or in a film, where its strain, screening and charge differ. Our shift was too large in 13 of the 14 where our defect was charged (mostly O–H), and too small in 15 of the 22 where it was neutral. On 6 shifts between two forms of a guest, mostly in heavily doped or implanted samples, r²SCAN's mean miss was 2.55 eV (89%), with every sign right. Most of that miss is from two shifts in SiO₂ between forms of opposite charge, which it made about 2.5 times too large.", "known_error": "In our tests in r²SCAN, a cell about twice as large moved 35 shifts at 16 charged defects by a mean 0.02 eV (1.5% of their mean size) and at most 0.08, and 12 shifts at 6 neutral ones by a mean 0.04 eV (6%) and at most 0.15, at a deep defect in silicon. A cutoff of 600 eV with harder PAW files for the light elements moved 20 shifts by a mean 0.01 eV (0.7%). Like atoms' core levels in the perfect cells differ by up to 0.04 eV, and mostly by under 0.01, so a shift of under 0.1 eV means little. Searching 61 defects again, with three times the random moves, found a lower state at 7 of their 183 stable charges (4%).", "lines": [{"line": "Ge 2p", "atom": "Ge1", "which": "the defect's own Ge", "neighbours_in_r²SCAN": "1 O at 1.94 Å and 2 Y at 2.81 to 2.88 Å", "Bader_charge_in_r²SCAN_e": -0.98, "against": "the line of Ge_Y(+1) in the same crystal", "shift_eV": {"r²SCAN": -4.91, "HSE06": -5.0, "PBEsol": -4.42}, "agreement_between_methods": "The three methods agree on the sign. They span 0.58 eV, or 12% of their mean size.", "parts_in_r²SCAN_eV": {"initial_state": -3.65, "screening": -1.26}, "alignment_and_images_included_in_r²SCAN_eV": -0.94, "reference_sites_in_r²SCAN": [{"neighbours": "4 O at 1.82 Å", "Bader_charge_e": 2.39}]}, {"line": "O 1s", "atom": "O2", "which": "the O whose bonds the defect changes most, or one of several such, which is on or near a site of its own, 1.9 Å from the nearest part of the defect", "neighbours_in_r²SCAN": "1 Ge at 1.94 Å and 3 Y at 2.20 to 2.30 Å", "Bader_charge_in_r²SCAN_e": -1.38, "against": "the line of O in the perfect crystal", "shift_eV": {"r²SCAN": -0.6, "HSE06": -0.63, "PBEsol": -0.5}, "agreement_between_methods": "The three methods agree on the sign. They span 0.13 eV, or 23% of their mean size.", "parts_in_r²SCAN_eV": {"initial_state": -0.33, "screening": -0.27}, "alignment_and_images_included_in_r²SCAN_eV": -0.71, "reference_sites_in_r²SCAN": [{"neighbours": "4 Y at 2.25 to 2.33 Å", "Bader_charge_e": -1.47}]}, {"line": "Y 3d", "atom": "Y5", "which": "the Y whose bonds the defect changes most, or one of several such, which is on or near a site of its own, 2.4 Å from the nearest part of the defect", "neighbours_in_r²SCAN": "5 O at 2.26 to 2.33 Å and 1 Ge at 2.81 Å", "Bader_charge_in_r²SCAN_e": 2.06, "against": "the line of Y on the same kind of site in the perfect crystal", "shift_eV": {"r²SCAN": -1.46, "HSE06": -1.5, "PBEsol": -1.41}, "shift_from_the_mean_line_of_all_its_sites_eV": {"r²SCAN": -1.38, "HSE06": -1.42, "PBEsol": -1.34}, "agreement_between_methods": "The three methods agree on the sign. They span 0.09 eV, or 6% of their mean size.", "parts_in_r²SCAN_eV": {"initial_state": -0.78, "screening": -0.68}, "alignment_and_images_included_in_r²SCAN_eV": -0.7, "reference_sites_in_r²SCAN": [{"is_this_atom's": true, "share": 0.25, "neighbours": "6 O at 2.28 Å", "Bader_charge_e": 2.21, "shift_from_the_mean_eV": 0.08}, {"share": 0.75, "neighbours": "6 O at 2.25 to 2.33 Å", "Bader_charge_e": 2.2, "shift_from_the_mean_eV": -0.03}]}], "structure_in_r²SCAN": {"shape": "One Ge lies between the sites, with 1 O at 1.94 Å and 2 Y at 2.81 to 2.88 Å. A 6-fold site of Y is empty, 1.66 Å from the Ge. A 4-fold site of O is empty, 1.25 Å from the Ge. The two empty sites are 2.25 Å apart. The empty site of Y is of kind 2 of 2, which has 6 O at 2.25 to 2.33 Å in the perfect crystal.", "largest_force_eV_per_Å": 0.02, "triplet_above_the_closed_shell_at_this_structure_and_k_point_eV": 0.79, "nearest_and_most_shifted_atoms": {"columns": "atom, x, y and z (Å from the defect's middle), Bader charge (e), and initial-state shift (eV; Ge 2p, O 1s and Y 3d) from its own site in the perfect crystal, or for one of the defect's own atoms from its reference", "rows": ["Ge1 0.544 0.221 -0.219 -0.98 -3.65", "O2 0.374 1.466 -1.694 -1.38 -0.33", "Y3 -0.835 -1.845 2.099 +2.13 -0.56", "Y4 1.987 -2.269 -0.253 +2.08 -0.70", "Y5 1.982 0.550 2.168 +2.06 -0.78", "O6 -2.571 2.132 -1.929 -1.44 -1.35", "O7 -2.170 -1.165 -2.387 -1.43 -1.54", "O8 -2.189 1.998 1.449 -1.43 -1.55", "O9 -2.613 -1.313 0.990 -1.45 -1.27", "O10 0.871 -1.040 3.450 -1.49 -0.58", "O11 0.436 -3.433 1.111 -1.49 -0.54", "O12 3.377 -0.984 1.188 -1.48 -0.56", "Y13 1.854 0.276 -2.978 +2.14 -0.66", "Y14 1.852 2.942 -0.730 +2.15 -0.61", "O15 3.174 2.074 0.867 -1.46 -0.90", "O16 3.168 -1.270 -1.795 -1.46 -0.82", "Y17 -3.365 3.006 -0.109 +2.19 -0.94", "Y18 -3.395 0.437 -3.067 +2.20 -1.08", "Y19 -0.800 2.693 -3.095 +2.19 -0.93", "Y20 -3.421 0.401 2.128 +2.20 -1.08"]}, "references": {"Ge_Y(+1)": "One Ge lies on a 6-fold site of Y, with 4 O at 1.82 Å. The site of Y that holds Ge is of kind 2 of 2, which has 6 O at 2.25 to 2.33 Å in the perfect crystal."}, "primitive_cell_Å": ["5.3045 5.3045 5.3045", "5.3045 -5.3045 -5.3045", "-5.3045 5.3045 -5.3045"], "supercell_matrix": [[-1, 1, 0], [0, -1, 1], [1, 2, 1]], "nearest_image_Å": 15}, "run_times": ["r²SCAN relaxation in VASP, with core levels and a triplet's single point, 2 runs (159 to 160 atoms): 1,400 to 1,896 s each on 16 vCPUs (AMD EPYC).", "r²SCAN relaxation of the perfect cell in VASP, with core levels (160 atoms): 748 s on 16 vCPUs (AMD EPYC).", "r²SCAN single point in VASP, and its Bader charges in critic2, 3 runs (159 to 160 atoms): 571 to 1,003 s each on 16 vCPUs (AMD EPYC, Intel Xeon).", "r²SCAN single points without a core hole and with each, in VASP, from a semilocal warm-up, 4 runs (159 to 160 atoms): 994 to 3,168 s each on 16 vCPUs (AMD EPYC, Intel Xeon).", "HSE06 single point without a core hole, in VASP, from a semilocal warm-up, 3 runs (159 to 160 atoms): 4,064 to 5,679 s each on 16 vCPUs (AMD EPYC, Intel Xeon).", "HSE06 single point with a core hole, in VASP, from a semilocal warm-up, 7 runs (159 to 160 atoms): 2,436 to 4,831 s each on 16 vCPUs (AMD EPYC, Intel Xeon).", "PBEsol single points without a core hole and with each, in VASP, from a semilocal warm-up, 4 runs (159 to 160 atoms): 345 to 1,610 s each on 16 vCPUs (AMD EPYC).", "PBEsol single point without a core hole, in VASP, from a semilocal warm-up (160 atoms): 372 s on 16 vCPUs (AMD EPYC)."]}